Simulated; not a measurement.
{"formula": "BiSe2", "space_group": "C2/m", "property": "shifts of the vibrations at Γ with pressure", "method": {"name": "harmonic modes at Γ, from force constants by displacements in r²SCAN+rVV10, in cells with 2% less and more volume, with the shape and atoms relaxed", "program": "The DFT code, with our own scripts for the modes and their slopes", "known_error": "In our tests on 14 insulators without moments, half of 62 measured slopes, all under 10 cm⁻¹ per GPa, were met within 0.4, and nine in ten within 1.1."}, "notes": ["A Grüneisen parameter is −d ln ν/d ln V, and a slope is that times the frequency over the bulk modulus, both at zero pressure and 0 K.", "Under 50 cm⁻¹ neither a Grüneisen parameter nor a slope counts as a value, since a small error in the forces can change them much.", "In our tests, two codes' Grüneisen parameters differed by up to 0.15 for lines above 170 cm⁻¹, and mostly by up to 0.4 for those from 90 to 150, and none under 90 was compared. For a line near 90 cm⁻¹ that pressure softens fast, they were −5.9 and −4.4.", "Polar modes are taken at their transverse frequencies.", "The cell's angles change too, so the axes' changes needn't add up to the volume's.", "The vibrations are calculated without spin–orbit coupling, which can shift them with such heavy atoms.", "The remaining notes are on the crystal's structure and ground state.", "The ground state's two gaps alone don't show whether spin–orbit coupling has inverted the bands.", "Without spin–orbit coupling, the gap in r²SCAN+rVV10 of a compound of Pb, Bi or Po can be far wider than the real one, as it is in PbTe and Bi₂Te₃.", "With spin–orbit coupling a gap in r²SCAN+rVV10 is usually too narrow, unless the bands are inverted, so it needn't be nearer the real one than the gap without."], "structure": {"cell": {"a": 16.75, "b": 4.163, "c": 12.066, "beta": 127.47}, "sites": [["Bi", "4i", 0.1102, 0, 0.394], ["Bi", "4i", 0.1987, 0, 0.0944], ["Se", "4i", 0.1552, 0, 0.8367], ["Se", "4i", 0.2895, 0, 0.6558], ["Se", "4i", 0.4152, 0, 0.4567], ["Se", "4i", 0.4636, 0, 0.0592]], "relaxed_in": "r²SCAN+rVV10", "starting_structure": "a calculated one from the Materials Project"}, "values": {"highest_mode_slope_cm-1_per_GPa": 3.3, "highest_mode_gruneisen_parameter": 0.34, "least_gruneisen_parameter_of_modes_from_50_cm-1": -0.4, "modes": [{"frequency_cm-1": 22, "symmetry": "Au", "allowed_in": "infrared", "gruneisen_parameter": null, "slope_cm-1_per_GPa": null, "kinetic_energy_and_motion": "Bi 70%, Se 30%"}, {"frequency_cm-1": 31, "symmetry": "Bu", "allowed_in": "infrared", "gruneisen_parameter": null, "slope_cm-1_per_GPa": null, "kinetic_energy_and_motion": "Bi 57%, Se 43%"}, {"frequency_cm-1": 32, "symmetry": "Bg", "allowed_in": "Raman", "gruneisen_parameter": null, "slope_cm-1_per_GPa": null, "kinetic_energy_and_motion": "Bi 79%, Se 21%"}, {"frequency_cm-1": 36, "symmetry": "Bg", "allowed_in": "Raman", "gruneisen_parameter": null, "slope_cm-1_per_GPa": null, "kinetic_energy_and_motion": "Bi 73%, Se 27%"}, {"frequency_cm-1": 46, "symmetry": "Ag", "allowed_in": "Raman", "gruneisen_parameter": null, "slope_cm-1_per_GPa": null, "kinetic_energy_and_motion": "Bi 80%, Se 20%"}, {"frequency_cm-1": 51, "symmetry": "Bu", "allowed_in": "infrared", "gruneisen_parameter": 3.3, "slope_cm-1_per_GPa": 6.2, "kinetic_energy_and_motion": "Bi 69%, Se 31%"}, {"frequency_cm-1": 56, "symmetry": "Ag", "allowed_in": "Raman", "gruneisen_parameter": 2.2, "slope_cm-1_per_GPa": 4.6, "kinetic_energy_and_motion": "Bi 72%, Se 28%"}, {"frequency_cm-1": 58, "symmetry": "Au", "allowed_in": "infrared", "gruneisen_parameter": 2.2, "slope_cm-1_per_GPa": 4.7, "kinetic_energy_and_motion": "Se 59%, Bi 41%; stretches Bi–Se"}, {"frequency_cm-1": 74, "symmetry": "Bg", "allowed_in": "Raman", "gruneisen_parameter": 0.4, "slope_cm-1_per_GPa": 1.2, "kinetic_energy_and_motion": "Se 71%, Bi 29%; stretches Bi–Se"}, {"frequency_cm-1": 75, "symmetry": "Bu", "allowed_in": "infrared", "gruneisen_parameter": 0.9, "slope_cm-1_per_GPa": 2.6, "kinetic_energy_and_motion": "Se 85%; shifts Se₂ groups"}, {"frequency_cm-1": 77, "symmetry": "Au", "allowed_in": "infrared", "gruneisen_parameter": 2.6, "slope_cm-1_per_GPa": 7.2, "kinetic_energy_and_motion": "Se 70%, Bi 30%; stretches Bi–Se"}, {"frequency_cm-1": 81, "symmetry": "Ag", "allowed_in": "Raman", "gruneisen_parameter": -0.4, "slope_cm-1_per_GPa": -1.2, "kinetic_energy_and_motion": "Bi 84%, Se 16%"}, {"frequency_cm-1": 83, "symmetry": "Bu", "allowed_in": "infrared", "gruneisen_parameter": 1.2, "slope_cm-1_per_GPa": 3.8, "kinetic_energy_and_motion": "Se 76%, Bi 24%; shifts Se₂ groups"}, {"frequency_cm-1": 100, "symmetry": "Ag", "allowed_in": "Raman", "gruneisen_parameter": 0.9, "slope_cm-1_per_GPa": 3.4, "kinetic_energy_and_motion": "Bi 79%, Se 21%"}, {"frequency_cm-1": 101, "symmetry": "Bg", "allowed_in": "Raman", "gruneisen_parameter": 2.2, "slope_cm-1_per_GPa": 8.1, "kinetic_energy_and_motion": "Se 82%, Bi 18%; stretches Bi–Se"}, {"frequency_cm-1": 115, "symmetry": "Bu", "allowed_in": "infrared", "gruneisen_parameter": -0.1, "slope_cm-1_per_GPa": -0.5, "kinetic_energy_and_motion": "Se 75%, Bi 25%; shifts Se₂ groups"}, {"frequency_cm-1": 116, "symmetry": "Au", "allowed_in": "infrared", "gruneisen_parameter": 0.7, "slope_cm-1_per_GPa": 2.9, "kinetic_energy_and_motion": "Se 99%; stretches Bi–Se"}, {"frequency_cm-1": 121, "symmetry": "Au", "allowed_in": "infrared", "gruneisen_parameter": 0.7, "slope_cm-1_per_GPa": 3.3, "kinetic_energy_and_motion": "Se 99%; shifts Se₂ groups"}, {"frequency_cm-1": 132, "symmetry": "Bu", "allowed_in": "infrared", "gruneisen_parameter": 0.5, "slope_cm-1_per_GPa": 2.3, "kinetic_energy_and_motion": "Se 66%, Bi 34%; stretches Bi–Se"}, {"frequency_cm-1": 133, "symmetry": "Bg", "allowed_in": "Raman", "gruneisen_parameter": 0.3, "slope_cm-1_per_GPa": 1.5, "kinetic_energy_and_motion": "Se 100%; stretches Bi–Se"}, {"frequency_cm-1": 137, "symmetry": "Ag", "allowed_in": "Raman", "gruneisen_parameter": 0.7, "slope_cm-1_per_GPa": 3.6, "kinetic_energy_and_motion": "Se 81%, Bi 19%; stretches Bi–Se"}, {"frequency_cm-1": 138, "symmetry": "Bg", "allowed_in": "Raman", "gruneisen_parameter": 0.3, "slope_cm-1_per_GPa": 1.6, "kinetic_energy_and_motion": "Se 99%"}, {"frequency_cm-1": 138, "symmetry": "Bu", "allowed_in": "infrared", "gruneisen_parameter": 0.5, "slope_cm-1_per_GPa": 2.3, "kinetic_energy_and_motion": "Se 97%"}, {"frequency_cm-1": 141, "symmetry": "Ag", "allowed_in": "Raman", "gruneisen_parameter": 0.7, "slope_cm-1_per_GPa": 3.6, "kinetic_energy_and_motion": "Se 70%, Bi 30%; stretches Bi–Se"}, {"frequency_cm-1": 145, "symmetry": "Bu", "allowed_in": "infrared", "gruneisen_parameter": 0.8, "slope_cm-1_per_GPa": 4.1, "kinetic_energy_and_motion": "Se 86%; stretches Bi–Se"}, {"frequency_cm-1": 156, "symmetry": "Ag", "allowed_in": "Raman", "gruneisen_parameter": 0.3, "slope_cm-1_per_GPa": 1.7, "kinetic_energy_and_motion": "Se 98%; turns Se₂ groups"}, {"frequency_cm-1": 158, "symmetry": "Ag", "allowed_in": "Raman", "gruneisen_parameter": 0.5, "slope_cm-1_per_GPa": 3.0, "kinetic_energy_and_motion": "Se 97%; turns Se₂ groups"}, {"frequency_cm-1": 177, "symmetry": "Bu", "allowed_in": "infrared", "gruneisen_parameter": -0.36, "slope_cm-1_per_GPa": -2.4, "kinetic_energy_and_motion": "Se 79%, Bi 21%; stretches Bi–Se"}, {"frequency_cm-1": 181, "symmetry": "Ag", "allowed_in": "Raman", "gruneisen_parameter": -0.09, "slope_cm-1_per_GPa": -0.6, "kinetic_energy_and_motion": "Se 84%, Bi 16%; stretches Bi–Se"}, {"frequency_cm-1": 188, "symmetry": "Ag", "allowed_in": "Raman", "gruneisen_parameter": -0.07, "slope_cm-1_per_GPa": -0.5, "kinetic_energy_and_motion": "Se 85%; stretches Bi–Se"}, {"frequency_cm-1": 191, "symmetry": "Bu", "allowed_in": "infrared", "gruneisen_parameter": -0.12, "slope_cm-1_per_GPa": -0.9, "kinetic_energy_and_motion": "Se 77%, Bi 23%; stretches Bi–Se"}, {"frequency_cm-1": 258, "symmetry": "Ag", "allowed_in": "Raman", "gruneisen_parameter": 0.04, "slope_cm-1_per_GPa": 0.3, "kinetic_energy_and_motion": "Se 100%; stretches Se–Se"}, {"frequency_cm-1": 265, "symmetry": "Ag", "allowed_in": "Raman", "gruneisen_parameter": 0.34, "slope_cm-1_per_GPa": 3.3, "kinetic_energy_and_motion": "Se 100%; stretches Se–Se"}], "bulk_modulus_GPa": 27, "percent_change_of_axes_for_1_percent_of_volume": {"a": 0.09, "b": 0.22, "c": 0.53}}, "ground_state": {"method": "r²SCAN+rVV10", "program": "dft", "energy_above_hull_meV_per_atom": 15, "magnetic_order": "none"}, "notes_on_the_results": {"notes": ["A separate calculation of its harmonic spectrum, by frozen waves, found no imaginary mode at its own wavevectors."]}, "run_times": {"this_property": ["r²SCAN+rVV10 relaxation in a fixed cell, 9 runs (12 atoms, 120 k-points): from 12 s (1 step) to 43 s (7 steps) on 16 vCPUs (AMD EPYC), summing to 3.9 min.", "r²SCAN+rVV10 finite-difference Γ-point phonons with their ground state, 4 runs (12 atoms): from 2.6 min (81 k-points) to 11 min (300 k-points) on 16 vCPUs (AMD EPYC), summing to 34 min.", "Together these used 10 vCPU-hours."]}}